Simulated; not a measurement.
{"material": "amorphous Zn₀.₈Ta₀.₂O₁.₃ on InSb", "family": "amorphous insulators on silicon, germanium and other cubic channels", "design": {"channel": "InSb", "host": "Zn", "guest": "Ta", "share": 0.2, "nitrogen": 0}, "what": "one periodic stack of amorphous Zn₀.₈Ta₀.₂O₁.₃ and InSb(001), with two interfaces", "formula": "In48Ta18Zn72O129Sb40", "method": "A stack is periodic, with two abrupt interfaces on InSb(001), and has no native oxide, interlayer, hydrogen or fixed charge. Both of the channel's faces end in In. The insulator has just enough extra anions to take the electrons of the faces' cut bonds. The insulator was melted and quenched between the faces by the learned potential PET-MAD, with every mass set to 25 u, under restraints that keep the channel whole, its back bonds free of anions, the anions apart and the film unpolarised. Then r²SCAN relaxed it for up to about eight steps at one k-point, with the channel's inner planes held, and lined up the two sides by the potentials at their atoms. The insulator's edges are medians over 6 cells of the glass alone, which PET-MAD quenched and r²SCAN relaxed. They are from PBE0 with 1/ε∞ of exact exchange, in one snapshot of PET-MAD's zero-point and 300 K vibrations. The channel's edges are HSE06's at r²SCAN's lattice, with the valence edge raised as spin–orbit coupling raises r²SCAN's. The code is our DFT code, but for the channel's lattice and spin–orbit shift and the glass's ε∞, which are VASP's.", "check_against_measurements": {"summary": "This method failed its check, against internal photoemission from one group on 12 channels and photoemission from seven groups on silicon. Between channels, a change in the insulator's conduction edge over the channel's valence edge was 0.68 eV off (root mean square), where 0.5 was allowed and predicting no change gives 0.70. A change of insulator was 0.69 eV off for electrons, against 0.64, and 0.87 for holes, against 0.92. Without silica, both were about twice as far off as predicting no change. Against internal photoemission, the conduction edges of insulators other than silica lay 0.5 eV too low on silicon, on average, and 0.5 eV too high on germanium. Barriers for holes were 0.7 eV too high on average, and Al₂O₃'s and HfO₂'s on silicon 0.9 to 2.3 eV too high. Nine of the alloy channels weren't compared, SiGe among them. The channel's gap, which the barrier for electrons subtracts, is unchecked, as are the density, the permittivity and the bonds.", "properties": {}}, "caveats": ["The potential feels no long-range field, and it sets where the ions near the interface end up, and so the interface's dipole. Melting eight pairs again in r²SCAN moved their mean barriers by up to 0.7 eV, and the standard errors leave that out.", "A stack has a gap if r²SCAN gives it over 0.3 eV at its one k-point. The others are averaged in, and the mean is unsound if they are the majority.", "By our own rule, a cell is partly crystallised if its cations' strongest Bragg peak is over half a perfect crystal's. Glassy ones have 0.15 to 0.4 of it, and some lie between.", "The hybrid's gaps of these glasses can miss those of real films by about 2 eV either way. Silica's is 9.9 eV against a measured 8.9 (Afanas'ev and Stesmans, 2000)."], "caution": "Some of these results are doubtful; see the notes after them.", "this_stack": {"electron_barrier_ev": 1.412, "hole_barrier_ev": 2.837, "r2scan_gap_at_one_k_point_ev": 1.043}, "mean_of_all_stacks": {"electron_barrier_ev": 1.442, "hole_barrier_ev": 2.807, "percent_with_a_gap": 100.0}, "partly_crystallised": false, "strongest_bragg_peak_of_the_cations": 0.145, "mean_atom_of_the_channel_faces": {"bonds_to_insulator_anions": 2.188, "bonds_to_insulator_cations": 0.25, "bonds_along_the_face": 0.0, "share_with_under_four_bonds": 0.0}, "largest_force_left_ev_angstrom": 0.164, "quench_ps": 15.3, "structure_from_learned_potential": {"lattice_angstrom": [[13.113, 0.0, 0.0], [0.0, 13.113, 0.0], [0.0, 0.0, 35.193]], "sites_fractional": [["In", 0.0181, 0.0264, 0.4643], ["In", 0.2368, 0.2242, 0.463], ["In", 0.9536, 0.4752, 0.4549], ["In", 0.2557, 0.7627, 0.477], ["In", 0.487, 0.9674, 0.464], ["In", 0.7665, 0.2613, 0.4601], ["In", 0.482, 0.508, 0.457], ["In", 0.7619, 0.7788, 0.4693], ["Sb", 0.1245, 0.3735, 0.4208], ["Sb", 0.3763, 0.1127, 0.4197], ["Sb", 0.1251, 0.8729, 0.4213], ["Sb", 0.3567, 0.6386, 0.417], ["Sb", 0.625, 0.3809, 0.4193], ["Sb", 0.8772, 0.1232, 0.4162], ["Sb", 0.6297, 0.8738, 0.4155], ["Sb", 0.8599, 0.6353, 0.4167], ["In", 0.0038, 0.2523, 0.3723], ["In", 0.2457, 0.9941, 0.3727], ["In", 0.0018, 0.7509, 0.3732], ["In", 0.2455, 0.4972, 0.3727], ["In", 0.4999, 0.2489, 0.3744], ["In", 0.7503, 0.0001, 0.3707], ["In", 0.4985, 0.7501, 0.3721], ["In", 0.7476, 0.5004, 0.371], ["Sb", 0.125, 0.125, 0.326], ["Sb", 0.375, 0.375, 0.326], ["Sb", 0.125, 0.625, 0.326], ["Sb", 0.375, 0.875, 0.326], ["Sb", 0.625, 0.125, 0.326], ["Sb", 0.875, 0.375, 0.326], ["Sb", 0.625, 0.625, 0.326], ["Sb", 0.875, 0.875, 0.326], ["In", 0.0, 0.0, 0.2795], ["In", 0.25, 0.25, 0.2795], ["In", 0.0, 0.5, 0.2795], ["In", 0.25, 0.75, 0.2795], ["In", 0.5, 0.0, 0.2795], ["In", 0.75, 0.25, 0.2795], ["In", 0.5, 0.5, 0.2795], ["In", 0.75, 0.75, 0.2795], ["Sb", 0.125, 0.375, 0.2329], ["Sb", 0.375, 0.125, 0.2329], ["Sb", 0.125, 0.875, 0.2329], ["Sb", 0.375, 0.625, 0.2329], ["Sb", 0.625, 0.375, 0.2329], ["Sb", 0.875, 0.125, 0.2329], ["Sb", 0.625, 0.875, 0.2329], ["Sb", 0.875, 0.625, 0.2329], ["In", 0.0, 0.25, 0.1863], ["In", 0.25, 0.0, 0.1863], ["In", 0.0, 0.75, 0.1863], ["In", 0.25, 0.5, 0.1863], ["In", 0.5, 0.25, 0.1863], ["In", 0.75, 0.0, 0.1863], ["In", 0.5, 0.75, 0.1863], ["In", 0.75, 0.5, 0.1863], ["Sb", 0.125, 0.125, 0.1397], ["Sb", 0.375, 0.375, 0.1397], ["Sb", 0.125, 0.625, 0.1397], ["Sb", 0.375, 0.875, 0.1397], ["Sb", 0.625, 0.125, 0.1397], ["Sb", 0.875, 0.375, 0.1397], ["Sb", 0.625, 0.625, 0.1397], ["Sb", 0.875, 0.875, 0.1397], ["In", 0.9889, 0.0094, 0.0953], ["In", 0.2505, 0.2567, 0.091], ["In", 0.9995, 0.5007, 0.0912], ["In", 0.2415, 0.7596, 0.0945], ["In", 0.4957, 0.0013, 0.0913], ["In", 0.7541, 0.2475, 0.0958], ["In", 0.4912, 0.5078, 0.0935], ["In", 0.7575, 0.7416, 0.0898], ["Sb", 0.1459, 0.4046, 0.0431], ["Sb", 0.3711, 0.1288, 0.0434], ["Sb", 0.1113, 0.8849, 0.0507], ["Sb", 0.3547, 0.6276, 0.05], ["Sb", 0.6272, 0.3747, 0.0552], ["Sb", 0.8868, 0.1446, 0.047], ["Sb", 0.6257, 0.8715, 0.0464], ["Sb", 0.8814, 0.6139, 0.0374], ["In", 0.0305, 0.2701, 0.0014], ["In", 0.1985, 0.0384, 0.0054], ["In", 0.0343, 0.7417, 0.9981], ["In", 0.2372, 0.5556, 0.9844], ["In", 0.5324, 0.2361, 0.0057], ["In", 0.7383, 0.0273, 0.0106], ["In", 0.4894, 0.7402, 0.0061], ["In", 0.7561, 0.4551, 0.9995], ["Ta", 0.7119, 0.3076, 0.7267], ["O", 0.7605, 0.2659, 0.6717], ["O", 0.7933, 0.183, 0.8225], ["Zn", 0.6174, 0.8405, 0.5904], ["O", 0.2562, 0.9568, 0.96], ["Zn", 0.2783, 0.8038, 0.9528], ["O", 0.6037, 0.0816, 0.676], ["Ta", 0.2938, 0.2176, 0.6703], ["Zn", 0.4874, 0.8768, 0.918], ["Zn", 0.1566, 0.9846, 0.6833], ["Zn", 0.4966, 0.0865, 0.8816], ["O", 0.8226, 0.0236, 0.6727], ["O", 0.2911, 0.0299, 0.6849], ["O", 0.4851, 0.471, 0.7498], ["Ta", 0.8691, 0.5375, 0.7709], ["O", 0.9337, 0.2086, 0.6301], ["O", 0.646, 0.8241, 0.7668], ["O", 0.7946, 0.1876, 0.7357], ["O", 0.8747, 0.3592, 0.4825], ["O", 0.9196, 0.8333, 0.6573], ["Zn", 0.7011, 0.0254, 0.5019], ["Zn", 0.7215, 0.065, 0.71], ["Zn", 0.3512, 0.898, 0.6913], ["O", 0.5592, 0.0075, 0.514], ["Zn", 0.9405, 0.6838, 0.665], ["O", 0.6684, 0.4695, 0.9497], ["Zn", 0.725, 0.6834, 0.5466], ["O", 0.3148, 0.3544, 0.5814], ["O", 0.0022, 0.2415, 0.7887], ["O", 0.295, 0.2529, 0.5171], ["Ta", 0.8627, 0.2942, 0.9288], ["O", 0.0018, 0.9509, 0.5167], ["O", 0.4275, 0.7974, 0.957], ["Ta", 0.0788, 0.347, 0.815], ["Zn", 0.1963, 0.708, 0.6861], ["Zn", 0.3232, 0.0511, 0.9267], ["O", 0.3905, 0.3878, 0.4726], ["O", 0.6747, 0.8291, 0.6472], ["O", 0.2993, 0.4504, 0.8564], ["O", 0.1263, 0.6489, 0.8462], ["O", 0.1418, 0.8966, 0.5863], ["Zn", 0.8875, 0.171, 0.6839], ["Zn", 0.0625, 0.1327, 0.6274], ["Ta", 0.3594, 0.3787, 0.5248], ["O", 0.283, 0.576, 0.6137], ["Ta", 0.523, 0.6465, 0.87], ["Zn", 0.6482, 0.2073, 0.5491], ["Zn", 0.4631, 0.7286, 0.6998], ["O", 0.8749, 0.3604, 0.5753], ["Zn", 0.0883, 0.4166, 0.9155], ["Zn", 0.3424, 0.4506, 0.6262], ["Zn", 0.8445, 0.1354, 0.8711], ["O", 0.0157, 0.9775, 0.9303], ["Zn", 0.2554, 0.7256, 0.8641], ["Ta", 0.929, 0.9446, 0.6983], ["Ta", 0.9993, 0.7096, 0.8407], ["O", 0.3046, 0.0742, 0.8242], ["Zn", 0.0304, 0.3433, 0.6589], ["O", 0.3882, 0.1691, 0.9037], ["Zn", 0.7553, 0.3237, 0.8207], ["Zn", 0.1623, 0.1081, 0.8072], ["Zn", 0.215, 0.5375, 0.825], ["O", 0.4182, 0.2838, 0.7949], ["Zn", 0.5762, 0.9366, 0.659], ["O", 0.1088, 0.148, 0.9779], ["O", 0.6317, 0.7332, 0.503], ["O", 0.8282, 0.4061, 0.8987], ["Zn", 0.1721, 0.32, 0.5847], ["Zn", 0.312, 0.0469, 0.7438], ["O", 0.3637, 0.9906, 0.5716], ["O", 0.1534, 0.1833, 0.67], ["O", 0.9006, 0.5804, 0.7217], ["Zn", 0.1392, 0.5659, 0.6234], ["O", 0.1883, 0.4132, 0.7921], ["Zn", 0.1466, 0.9356, 0.9123], ["O", 0.5408, 0.1767, 0.5819], ["Zn", 0.8561, 0.8896, 0.545], ["O", 0.8919, 0.5822, 0.5782], ["O", 0.4953, 0.3757, 0.5449], ["O", 0.3242, 0.7249, 0.5337], ["O", 0.538, 0.6169, 0.8165], ["O", 0.0822, 0.6529, 0.6618], ["O", 0.1772, 0.2489, 0.8358], ["O", 0.3773, 0.2185, 0.7146], ["O", 0.4024, 0.9636, 0.8883], ["Zn", 0.5687, 0.4676, 0.5785], ["O", 0.8732, 0.9909, 0.875], ["O", 0.6851, 0.4438, 0.6963], ["Zn", 0.4215, 0.5611, 0.7824], ["O", 0.1802, 0.7054, 0.9772], ["Zn", 0.7992, 0.8797, 0.6244], ["Ta", 0.9733, 0.6522, 0.5404], ["Zn", 0.0638, 0.1237, 0.9251], ["O", 0.8221, 0.3984, 0.7435], ["O", 0.0012, 0.3422, 0.9473], ["O", 0.2205, 0.8938, 0.5121], ["O", 0.5244, 0.5298, 0.9036], ["O", 0.6819, 0.0199, 0.7591], ["Zn", 0.5921, 0.3851, 0.6591], ["O", 0.0824, 0.3363, 0.5394], ["O", 0.9408, 0.1621, 0.5379], ["O", 0.7181, 0.5779, 0.7702], ["Zn", 0.1218, 0.4737, 0.5279], ["Zn", 0.3251, 0.8637, 0.5545], ["O", 0.879, 0.0011, 0.7949], ["O", 0.9997, 0.2735, 0.7035], ["O", 0.4882, 0.4085, 0.6236], ["O", 0.8235, 0.3164, 0.9792], ["O", 0.1873, 0.5041, 0.9311], ["O", 0.6885, 0.9546, 0.8277], ["O", 0.5965, 0.9954, 0.9078], ["O", 0.4916, 0.3647, 0.9736], ["Zn", 0.9059, 0.4839, 0.8621], ["O", 0.8032, 0.6264, 0.6542], ["Zn", 0.8233, 0.4991, 0.6851], ["Zn", 0.7648, 0.5559, 0.6071], ["Zn", 0.0867, 0.1629, 0.7224], ["O", 0.8512, 0.6945, 0.5129], ["O", 0.6309, 0.1251, 0.9845], ["Ta", 0.3068, 0.7637, 0.7716], ["O", 0.5627, 0.7782, 0.8824], ["O", 0.6973, 0.4044, 0.615], ["O", 0.1861, 0.0786, 0.8989], ["Zn", 0.9748, 0.4633, 0.5931], ["O", 0.3297, 0.7566, 0.6799], ["O", 0.2674, 0.4941, 0.5257], ["O", 0.7466, 0.1898, 0.5949], ["O", 0.475, 0.5874, 0.5099], ["O", 0.2854, 0.8189, 0.8207], ["O", 0.3131, 0.8954, 0.7494], ["Zn", 0.6095, 0.5256, 0.7309], ["O", 0.3011, 0.6236, 0.7962], ["Zn", 0.6913, 0.7061, 0.6733], ["Zn", 0.889, 0.1409, 0.7771], ["O", 0.5006, 0.7836, 0.5657], ["O", 0.4407, 0.7196, 0.757], ["O", 0.0673, 0.8905, 0.7115], ["O", 0.3587, 0.1741, 0.626], ["O", 0.4626, 0.0587, 0.7535], ["Zn", 0.6794, 0.0908, 0.9343], ["Ta", 0.7623, 0.8961, 0.7854], ["Zn", 0.7844, 0.6923, 0.8838], ["O", 0.8952, 0.4177, 0.6478], ["O", 0.9854, 0.8262, 0.8747], ["Ta", 0.5184, 0.4974, 0.9587], ["Zn", 0.5511, 0.9379, 0.7473], ["Zn", 0.5938, 0.6928, 0.7681], ["O", 0.0968, 0.413, 0.62], ["Zn", 0.0835, 0.8209, 0.7565], ["Zn", 0.6705, 0.0975, 0.8102], ["O", 0.7563, 0.1999, 0.9124], ["O", 0.3811, 0.6527, 0.8749], ["O", 0.8835, 0.9695, 0.5918], ["Zn", 0.5475, 0.2997, 0.8222], ["O", 0.9641, 0.0731, 0.7239], ["O", 0.0389, 0.4113, 0.8613], ["O", 0.5482, 0.1496, 0.8339], ["O", 0.0908, 0.5818, 0.5696], ["O", 0.0626, 0.0276, 0.8326], ["O", 0.1537, 0.1639, 0.5855], ["Zn", 0.6738, 0.8989, 0.8774], ["Ta", 0.9577, 0.9379, 0.8347], ["Zn", 0.8791, 0.1127, 0.5822], ["O", 0.0385, 0.8263, 0.8058], ["Zn", 0.2734, 0.1694, 0.87], ["O", 0.037, 0.0046, 0.6529], ["Zn", 0.4505, 0.332, 0.7421], ["O", 0.9787, 0.7869, 0.5662], ["O", 0.499, 0.8813, 0.6996], ["O", 0.9523, 0.1969, 0.9023], ["O", 0.7795, 0.8227, 0.9026], ["O", 0.0047, 0.5411, 0.5047], ["O", 0.2248, 0.822, 0.9009], ["Zn", 0.3128, 0.9409, 0.8481], ["Zn", 0.2777, 0.6091, 0.5619], ["Zn", 0.5075, 0.1432, 0.7099], ["O", 0.9375, 0.6416, 0.7976], ["Zn", 0.9573, 0.3395, 0.7465], ["O", 0.9317, 0.8006, 0.959], ["O", 0.847, 0.883, 0.7355], ["Zn", 0.087, 0.1739, 0.5348], ["O", 0.3774, 0.5411, 0.9529], ["Zn", 0.0088, 0.8987, 0.6138], ["Ta", 0.0964, 0.8615, 0.5375], ["O", 0.8183, 0.459, 0.819], ["O", 0.6357, 0.3924, 0.8475], ["O", 0.1878, 0.1149, 0.7545], ["Zn", 0.2772, 0.0909, 0.5874], ["O", 0.8009, 0.9891, 0.9551], ["O", 0.6826, 0.6003, 0.87], ["Zn", 0.6337, 0.1187, 0.623], ["O", 0.1231, 0.1307, 0.4848], ["O", 0.5882, 0.9808, 0.6056], ["Zn", 0.3079, 0.3426, 0.8216], ["O", 0.8424, 0.8169, 0.8182], ["Zn", 0.4434, 0.2796, 0.5962], ["Zn", 0.3181, 0.5137, 0.9032], ["O", 0.991, 0.4462, 0.7827], ["Zn", 0.4273, 0.1291, 0.801], ["O", 0.6516, 0.584, 0.5751], ["O", 0.4293, 0.8218, 0.4826], ["Zn", 0.9327, 0.3067, 0.5286], ["O", 0.2887, 0.3545, 0.6635], ["O", 0.0949, 0.7288, 0.5128], ["O", 0.571, 0.2858, 0.7066], ["O", 0.915, 0.6278, 0.8736], ["O", 0.7947, 0.9194, 0.4958], ["O", 0.6528, 0.3047, 0.7757], ["Ta", 0.8899, 0.9045, 0.9273], ["Zn", 0.5014, 0.0321, 0.5643], ["O", 0.7116, 0.1721, 0.5046], ["O", 0.5908, 0.6596, 0.7077], ["Ta", 0.4925, 0.7275, 0.5174], ["Zn", 0.6798, 0.4568, 0.8955], ["Zn", 0.6735, 0.5233, 0.8206], ["Ta", 0.8099, 0.3128, 0.6203], ["O", 0.7526, 0.8089, 0.5738], ["O", 0.1874, 0.7248, 0.7436], ["O", 0.5558, 0.5946, 0.9942]]}, "structure_after_r2scan": {"lattice_angstrom": [[13.113, 0.0, 0.0], [0.0, 13.113, 0.0], [0.0, 0.0, 35.193]], "sites_fractional": [["In", 0.0306, 0.0264, 0.4605], ["In", 0.2493, 0.224, 0.4631], ["In", 0.9588, 0.4656, 0.4549], ["In", 0.2387, 0.7429, 0.4779], ["In", 0.4971, 0.9657, 0.4679], ["In", 0.7655, 0.2574, 0.4618], ["In", 0.4774, 0.4946, 0.4584], ["In", 0.7631, 0.7686, 0.4699], ["Sb", 0.129, 0.3679, 0.4207], ["Sb", 0.3835, 0.1063, 0.4208], ["Sb", 0.1299, 0.8681, 0.42], ["Sb", 0.3584, 0.6353, 0.4197], ["Sb", 0.6258, 0.3774, 0.4204], ["Sb", 0.8776, 0.1213, 0.4171], ["Sb", 0.6332, 0.8721, 0.4172], ["Sb", 0.8657, 0.6297, 0.4179], ["In", 0.0027, 0.251, 0.3721], ["In", 0.2483, 0.995, 0.3726], ["In", 0.001, 0.7506, 0.3728], ["In", 0.2455, 0.4978, 0.3729], ["In", 0.4996, 0.247, 0.3746], ["In", 0.7503, 0.0002, 0.3709], ["In", 0.4983, 0.75, 0.3731], ["In", 0.7475, 0.5002, 0.3716], ["Sb", 0.125, 0.125, 0.326], ["Sb", 0.375, 0.375, 0.326], ["Sb", 0.125, 0.625, 0.326], ["Sb", 0.375, 0.875, 0.326], ["Sb", 0.625, 0.125, 0.326], ["Sb", 0.875, 0.375, 0.326], ["Sb", 0.625, 0.625, 0.326], ["Sb", 0.875, 0.875, 0.326], ["In", 0.0, 0.0, 0.2795], ["In", 0.25, 0.25, 0.2795], ["In", 0.0, 0.5, 0.2795], ["In", 0.25, 0.75, 0.2795], ["In", 0.5, 0.0, 0.2795], ["In", 0.75, 0.25, 0.2795], ["In", 0.5, 0.5, 0.2795], ["In", 0.75, 0.75, 0.2795], ["Sb", 0.125, 0.375, 0.2329], ["Sb", 0.375, 0.125, 0.2329], ["Sb", 0.125, 0.875, 0.2329], ["Sb", 0.375, 0.625, 0.2329], ["Sb", 0.625, 0.375, 0.2329], ["Sb", 0.875, 0.125, 0.2329], ["Sb", 0.625, 0.875, 0.2329], ["Sb", 0.875, 0.625, 0.2329], ["In", 0.0, 0.25, 0.1863], ["In", 0.25, 0.0, 0.1863], ["In", 0.0, 0.75, 0.1863], ["In", 0.25, 0.5, 0.1863], ["In", 0.5, 0.25, 0.1863], ["In", 0.75, 0.0, 0.1863], ["In", 0.5, 0.75, 0.1863], ["In", 0.75, 0.5, 0.1863], ["Sb", 0.125, 0.125, 0.1397], ["Sb", 0.375, 0.375, 0.1397], ["Sb", 0.125, 0.625, 0.1397], ["Sb", 0.375, 0.875, 0.1397], ["Sb", 0.625, 0.125, 0.1397], ["Sb", 0.875, 0.375, 0.1397], ["Sb", 0.625, 0.625, 0.1397], ["Sb", 0.875, 0.875, 0.1397], ["In", 0.9908, 0.0071, 0.0951], ["In", 0.2527, 0.2544, 0.0913], ["In", 0.0013, 0.4988, 0.091], ["In", 0.2425, 0.7585, 0.095], ["In", 0.4979, 0.9983, 0.0918], ["In", 0.7564, 0.246, 0.0959], ["In", 0.492, 0.5068, 0.0935], ["In", 0.759, 0.7401, 0.0901], ["Sb", 0.1492, 0.4021, 0.0433], ["Sb", 0.3734, 0.1255, 0.0436], ["Sb", 0.1128, 0.8811, 0.0503], ["Sb", 0.3519, 0.6232, 0.0499], ["Sb", 0.627, 0.3722, 0.0554], ["Sb", 0.8874, 0.1412, 0.0464], ["Sb", 0.6252, 0.8668, 0.0462], ["Sb", 0.8821, 0.6113, 0.0373], ["In", 0.0331, 0.2636, 0.0032], ["In", 0.2032, 0.0331, 0.0057], ["In", 0.0369, 0.7363, 0.9982], ["In", 0.236, 0.5507, 0.9836], ["In", 0.5348, 0.2311, 0.0062], ["In", 0.7396, 0.0215, 0.0113], ["In", 0.49, 0.7332, 0.0068], ["In", 0.7553, 0.4543, 0.9998], ["Ta", 0.718, 0.2945, 0.7277], ["O", 0.7675, 0.2452, 0.6744], ["O", 0.7943, 0.1728, 0.8246], ["Zn", 0.6278, 0.8144, 0.5942], ["O", 0.2586, 0.9488, 0.9607], ["Zn", 0.2816, 0.7977, 0.9517], ["O", 0.6048, 0.065, 0.6765], ["Ta", 0.2931, 0.1991, 0.67], ["Zn", 0.4916, 0.8683, 0.9188], ["Zn", 0.1591, 0.983, 0.6794], ["Zn", 0.4991, 0.0763, 0.8817], ["O", 0.8249, 0.0062, 0.6752], ["O", 0.2973, 0.0145, 0.6857], ["O", 0.4852, 0.4569, 0.7493], ["Ta", 0.8715, 0.5265, 0.7708], ["O", 0.9403, 0.2002, 0.6327], ["O", 0.6506, 0.8098, 0.7678], ["O", 0.7965, 0.173, 0.7387], ["O", 0.8755, 0.3546, 0.4833], ["O", 0.9242, 0.8216, 0.6605], ["Zn", 0.7139, 0.0183, 0.5053], ["Zn", 0.7235, 0.0562, 0.7109], ["Zn", 0.3494, 0.8802, 0.6929], ["O", 0.5688, 0.0166, 0.5165], ["Zn", 0.9455, 0.6724, 0.6716], ["O", 0.6698, 0.4712, 0.9497], ["Zn", 0.7147, 0.6417, 0.5374], ["O", 0.3136, 0.3429, 0.5826], ["O", 0.0031, 0.2322, 0.7894], ["O", 0.2968, 0.2407, 0.5195], ["Ta", 0.8634, 0.2886, 0.9302], ["O", 0.0064, 0.9535, 0.5127], ["O", 0.4299, 0.7874, 0.9569], ["Ta", 0.0813, 0.3334, 0.8164], ["Zn", 0.1986, 0.6882, 0.6878], ["Zn", 0.3268, 0.0426, 0.9272], ["O", 0.39, 0.3709, 0.4743], ["O", 0.679, 0.8205, 0.6512], ["O", 0.2929, 0.4398, 0.857], ["O", 0.1254, 0.6397, 0.8462], ["O", 0.1294, 0.9125, 0.5842], ["Zn", 0.8952, 0.1596, 0.6858], ["Zn", 0.0605, 0.1172, 0.6249], ["Ta", 0.3629, 0.3661, 0.5278], ["O", 0.2807, 0.5643, 0.6161], ["Ta", 0.5227, 0.637, 0.8695], ["Zn", 0.6409, 0.1923, 0.549], ["Zn", 0.466, 0.7133, 0.7011], ["O", 0.8625, 0.3417, 0.5752], ["Zn", 0.0883, 0.4067, 0.916], ["Zn", 0.3395, 0.4384, 0.6278], ["Zn", 0.8468, 0.1271, 0.8732], ["O", 0.0168, 0.9693, 0.9324], ["Zn", 0.2528, 0.7137, 0.8646], ["Ta", 0.9387, 0.9312, 0.7011], ["Ta", 0.9977, 0.7011, 0.8407], ["O", 0.3067, 0.058, 0.8265], ["Zn", 0.023, 0.3281, 0.657], ["O", 0.392, 0.1611, 0.9041], ["Zn", 0.7573, 0.3135, 0.8215], ["Zn", 0.1679, 0.0954, 0.8085], ["Zn", 0.2105, 0.5268, 0.824], ["O", 0.4194, 0.2707, 0.796], ["Zn", 0.5695, 0.9223, 0.6592], ["O", 0.1114, 0.1421, 0.9794], ["O", 0.629, 0.7135, 0.5002], ["O", 0.8294, 0.3989, 0.8993], ["Zn", 0.1698, 0.3115, 0.5862], ["Zn", 0.3123, 0.0317, 0.7444], ["O", 0.3657, 0.9803, 0.5694], ["O", 0.1549, 0.1546, 0.6709], ["O", 0.9013, 0.5662, 0.721], ["Zn", 0.1342, 0.5542, 0.6222], ["O", 0.1887, 0.3999, 0.7922], ["Zn", 0.1476, 0.9297, 0.9147], ["O", 0.5434, 0.1617, 0.5852], ["Zn", 0.8407, 0.8449, 0.5517], ["O", 0.914, 0.5768, 0.5802], ["O", 0.4985, 0.3574, 0.5478], ["O", 0.3271, 0.7109, 0.5319], ["O", 0.5377, 0.6029, 0.8164], ["O", 0.0838, 0.638, 0.6633], ["O", 0.1791, 0.2375, 0.8373], ["O", 0.3802, 0.2073, 0.7132], ["O", 0.407, 0.9555, 0.8894], ["Zn", 0.584, 0.4394, 0.5827], ["O", 0.8756, 0.9825, 0.8766], ["O", 0.6863, 0.4271, 0.6958], ["Zn", 0.4231, 0.5481, 0.7818], ["O", 0.1813, 0.7017, 0.9752], ["Zn", 0.7964, 0.8955, 0.6358], ["Ta", 0.9846, 0.6424, 0.5387], ["Zn", 0.0654, 0.1178, 0.9268], ["O", 0.826, 0.3856, 0.7441], ["O", 0.0023, 0.3343, 0.9493], ["O", 0.2191, 0.8847, 0.51], ["O", 0.5241, 0.5227, 0.9037], ["O", 0.6842, 0.0049, 0.7597], ["Zn", 0.5867, 0.3579, 0.6614], ["O", 0.0795, 0.3291, 0.5407], ["O", 0.948, 0.152, 0.5379], ["O", 0.7196, 0.5651, 0.7705], ["Zn", 0.1287, 0.4627, 0.5295], ["Zn", 0.3396, 0.8636, 0.5416], ["O", 0.8797, 0.991, 0.7966], ["O", 0.0084, 0.2659, 0.7045], ["O", 0.4826, 0.3954, 0.6272], ["O", 0.8209, 0.3154, 0.9798], ["O", 0.1851, 0.4977, 0.9307], ["O", 0.6913, 0.9428, 0.8284], ["O", 0.5996, 0.9858, 0.9089], ["O", 0.4963, 0.3566, 0.9723], ["Zn", 0.9076, 0.4748, 0.862], ["O", 0.8078, 0.6243, 0.6575], ["Zn", 0.8196, 0.4887, 0.6824], ["Zn", 0.7812, 0.6145, 0.604], ["Zn", 0.091, 0.154, 0.7245], ["O", 0.8541, 0.6761, 0.5135], ["O", 0.632, 0.1189, 0.9854], ["Ta", 0.3079, 0.7491, 0.7723], ["O", 0.5628, 0.7686, 0.8821], ["O", 0.6749, 0.3444, 0.6151], ["O", 0.1883, 0.0725, 0.9011], ["Zn", 0.9574, 0.4441, 0.5953], ["O", 0.3315, 0.7379, 0.6827], ["O", 0.274, 0.4829, 0.527], ["O", 0.755, 0.1562, 0.5959], ["O", 0.4793, 0.5689, 0.5117], ["O", 0.2885, 0.8048, 0.8209], ["O", 0.3087, 0.8814, 0.75], ["Zn", 0.6109, 0.509, 0.7304], ["O", 0.301, 0.6079, 0.7952], ["Zn", 0.6976, 0.7005, 0.679], ["Zn", 0.8899, 0.1328, 0.7801], ["O", 0.5157, 0.7468, 0.5691], ["O", 0.4434, 0.7084, 0.7584], ["O", 0.0776, 0.886, 0.713], ["O", 0.3583, 0.1586, 0.6255], ["O", 0.4631, 0.0447, 0.7545], ["Zn", 0.68, 0.0834, 0.9352], ["Ta", 0.7658, 0.8826, 0.7866], ["Zn", 0.7839, 0.6851, 0.8831], ["O", 0.8848, 0.4009, 0.6464], ["O", 0.9862, 0.8174, 0.8753], ["Ta", 0.5182, 0.4905, 0.9588], ["Zn", 0.5544, 0.9246, 0.7477], ["Zn", 0.5973, 0.6783, 0.7692], ["O", 0.0879, 0.4055, 0.6189], ["Zn", 0.0916, 0.8148, 0.758], ["Zn", 0.6738, 0.085, 0.8104], ["O", 0.7584, 0.1926, 0.9142], ["O", 0.3799, 0.6422, 0.8749], ["O", 0.8699, 0.9472, 0.5924], ["Zn", 0.551, 0.2863, 0.8227], ["O", 0.9682, 0.0638, 0.7239], ["O", 0.0384, 0.3995, 0.862], ["O", 0.5509, 0.1368, 0.8339], ["O", 0.1109, 0.5868, 0.5669], ["O", 0.0646, 0.021, 0.834], ["O", 0.1551, 0.1554, 0.5853], ["Zn", 0.6748, 0.8887, 0.8781], ["Ta", 0.9611, 0.9304, 0.836], ["Zn", 0.8759, 0.0844, 0.5746], ["O", 0.04, 0.8199, 0.8068], ["Zn", 0.2758, 0.1597, 0.8709], ["O", 0.0339, 0.991, 0.6522], ["Zn", 0.4529, 0.3165, 0.7428], ["O", 0.9824, 0.7813, 0.5639], ["O", 0.4986, 0.8664, 0.7008], ["O", 0.9542, 0.191, 0.9039], ["O", 0.7804, 0.814, 0.904], ["O", 0.0154, 0.5319, 0.5039], ["O", 0.2329, 0.8246, 0.8977], ["Zn", 0.3078, 0.9238, 0.8528], ["Zn", 0.2724, 0.6031, 0.5638], ["Zn", 0.5085, 0.1278, 0.7105], ["O", 0.9373, 0.6332, 0.797], ["Zn", 0.9666, 0.3363, 0.7462], ["O", 0.9328, 0.7916, 0.9593], ["O", 0.8565, 0.8687, 0.7383], ["Zn", 0.094, 0.1701, 0.5333], ["O", 0.3764, 0.5321, 0.9529], ["Zn", 0.003, 0.885, 0.6137], ["Ta", 0.0931, 0.8655, 0.5361], ["O", 0.8201, 0.4485, 0.8188], ["O", 0.6369, 0.3815, 0.8483], ["O", 0.1942, 0.1092, 0.7563], ["Zn", 0.2767, 0.0795, 0.5846], ["O", 0.8019, 0.9813, 0.9565], ["O", 0.6823, 0.5919, 0.8695], ["Zn", 0.6372, 0.0988, 0.6236], ["O", 0.1304, 0.1316, 0.4829], ["O", 0.5919, 0.957, 0.6055], ["Zn", 0.3112, 0.3354, 0.8214], ["O", 0.8439, 0.8036, 0.8202], ["Zn", 0.4449, 0.267, 0.5982], ["Zn", 0.3174, 0.5054, 0.9031], ["O", 0.9938, 0.4383, 0.7837], ["Zn", 0.4277, 0.114, 0.8024], ["O", 0.6766, 0.5458, 0.5748], ["O", 0.4384, 0.8309, 0.4936], ["Zn", 0.9303, 0.2958, 0.529], ["O", 0.2762, 0.3344, 0.6621], ["O", 0.0938, 0.7277, 0.5097], ["O", 0.575, 0.2685, 0.7087], ["O", 0.9147, 0.619, 0.8736], ["O", 0.788, 0.8974, 0.5043], ["O", 0.6565, 0.2948, 0.7768], ["Ta", 0.8903, 0.8966, 0.9284], ["Zn", 0.5043, 0.0192, 0.5663], ["O", 0.7219, 0.1664, 0.5075], ["O", 0.5937, 0.6461, 0.7096], ["Ta", 0.4908, 0.7101, 0.5201], ["Zn", 0.6805, 0.4484, 0.896], ["Zn", 0.6746, 0.5112, 0.8208], ["Ta", 0.8044, 0.2859, 0.62], ["O", 0.7503, 0.7495, 0.578], ["O", 0.1865, 0.7105, 0.745], ["O", 0.5512, 0.585, 0.9957]]}, "definitions": "The barrier for holes is the channel's valence edge less the insulator's, and that for electrons is the insulator's conduction edge less the channel's. By our own rule, the glass's valence edge passes over one filled level for every 20 anions, which in oxides usually puts it 0.2 to 0.7 eV under the highest, and with nitrogen can put it further. Its conduction edge passes over up to as many empty levels that are spread over fewer than ten atoms.", "notes_on_the_results": {"caveats": ["The channel has next to no gap in this calculation, and any that the real one has would lower the barrier for electrons."]}, "run_times": ["r²SCAN and HSE06 on the channel's crystal in our DFT code (8 atoms): 59 s on 16 vCPUs (AMD EPYC).", "melt, quench and vibrations of the glass with PET-MAD, 6 runs (115 atoms): 2,824 to 3,117 s each on 4 vCPUs (AMD EPYC).", "r²SCAN relaxation of the glass in our DFT code, 6 runs (115 atoms): 147 to 1,244 s each on 16 vCPUs (AMD EPYC, Intel Xeon).", "levels of the glass in our DFT code, once with HSE06 and twice with dielectric-dependent PBE0, 6 runs (115 atoms): 307 to 850 s each on 16 vCPUs (AMD EPYC, Intel Xeon).", "melt and quench of the insulator on the channel with PET-MAD, 10 runs (307 atoms): 701 to 1,965 s each on 16 vCPUs (AMD EPYC, Intel Xeon).", "r²SCAN relaxation of the stack in our DFT code, 10 runs (307 atoms): 619 to 1,756 s each on 16 vCPUs (AMD EPYC, Intel Xeon)."]}